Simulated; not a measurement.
{"material": "amorphous Ca₂Sc₂O₅ on SiGe", "family": "amorphous insulators on silicon, germanium and other cubic channels", "design": {"channel": "SiGe", "host": "Ca", "guest": "Sc", "share": 0.5, "nitrogen": 0}, "what": "band alignment of amorphous Ca₂Sc₂O₅ and SiGe(001), as the mean of 10 stacks", "method": "A stack is periodic, with two abrupt interfaces on SiGe(001), and has no native oxide, interlayer or hydrogen. No fixed charge is added. The insulator has just enough extra anions to take the electrons of the faces' cut bonds. The channel is an unstrained, ordered cell of eight atoms, and not a random alloy. The insulator was melted and quenched between the faces by the learned potential PET-MAD, with every mass set to 25 u, under restraints that keep the channel whole, its back bonds free of anions, the anions apart and the film unpolarised. Then r²SCAN relaxed it for up to about eight steps at one k-point, with the channel's inner planes held, and lined up the two sides by the potentials at their atoms. The insulator's edges are medians over 6 cells of the glass alone, which PET-MAD quenched and r²SCAN relaxed. They are from PBE0 with 1/ε∞ of exact exchange, in one snapshot of PET-MAD's zero-point and 300 K vibrations. The channel's edges are HSE06's at r²SCAN's lattice, with the valence edge raised as spin–orbit coupling raises r²SCAN's. The code is our DFT code, but for the channel's lattice and spin–orbit shift and the glass's ε∞, which are VASP's. VASP is version 6.6.1, in our patched build r9 for the channel, and our patched build r10 for the permittivity. Stacks and cells of the glass are tested by their structures, with limits of our own, and those that fail are left out of the means. A stack fails if no chain of bonds leads through its insulator, if it holds a molecule of N₂, or if it partly crystallised. A cell of the glass fails for either of the last two reasons, and also counts as partly crystallised if neighbouring cations' bond-order vectors q₆ overlap by over 0.5 on average. One with a bond between two anions is also run in r²SCAN on 2×2×2 k-points, and fails unless it has a gap of at least 0.5 eV there. Any that fail several tests are counted under only one. The method's own check against measurements was made without these tests. PET-MAD gives forces in two ways, as the gradient of its energy and by a quicker direct prediction, which needn't agree with it. The glass alone was quenched with the gradient. The stacks, and the glasses in the method's own check against measurements, were quenched with the direct forces. On average, the middles of the stacks' films are 90% as dense as the glass. In 2 of the 10 stacks that count, the potential bends inside the channel as if that had lost electrons to the film. The optical permittivity is from r²SCAN in VASP.", "check_against_measurements": {"summary": "This method failed its check, against internal photoemission from one group on 12 channels and photoemission from seven groups on silicon. Between channels, a change in the insulator's conduction edge over the channel's valence edge was 0.68 eV off (root mean square), where 0.5 was allowed and predicting no change gives 0.70. A change of insulator was 0.69 eV off for electrons, against 0.64, and 0.87 for holes, against 0.92. Without silica, both were about twice as far off as predicting no change. Against internal photoemission, the conduction edges of insulators other than silica lay 0.5 eV too low on silicon, on average, and 0.5 eV too high on germanium. Barriers for holes were 0.7 eV too high on average, and Al₂O₃'s and HfO₂'s on silicon 0.9 to 2.3 eV too high. Nine of the alloy channels weren't compared, SiGe among them. The channel's gap, which the barrier for electrons subtracts, is unchecked, as are the density, the permittivity and the bonds.", "properties": {}}, "caveats": ["The potential feels no long-range field, and it sets where the ions near the interface end up, and so the interface's dipole. Melting eight pairs again in r²SCAN moved their mean barriers by up to 0.7 eV, and the standard errors leave that out.", "A stack has a gap if r²SCAN gives it over 0.3 eV at its one k-point. The others are averaged in, and the mean is unsound if they are the majority.", "By our own rule, a cell is partly crystallised if its cations' strongest Bragg peak is over half a perfect crystal's. Glassy ones have 0.15 to 0.4 of it, and some lie between.", "The hybrid's gaps of these glasses can miss those of real films by about 2 eV either way. Silica's is 9.9 eV against a measured 8.9 (Afanas'ev and Stesmans, 2000)."], "percent_of_stacks_with_a_gap": 100.0, "channel_gap_ev": 0.881, "values": {"electron_barrier_ev": null, "hole_barrier_ev": null, "insulator_gap_ev": 5.789, "density_g_cm3": 3.201, "optical_permittivity": 3.581}, "standard_errors_of_sampling": {"electron_barrier_ev": null, "hole_barrier_ev": null, "insulator_gap_ev": 0.049, "density_g_cm3": 0.019, "optical_permittivity": 0.018}, "standard_deviation_between_stacks_ev": null, "with_the_glass_edges_from": {"r2scan": {"electron_barrier_ev": null, "hole_barrier_ev": null}, "hse06": {"electron_barrier_ev": null, "hole_barrier_ev": null}, "dielectric_dependent_pbe0_at_rest": {"electron_barrier_ev": null, "hole_barrier_ev": null}}, "tests_of_the_structures": {"stacks": {"calculated": 10, "passed": 10}, "cells_of_the_glass": {"calculated": 6, "passed": 6}}, "definitions": "The barrier for holes is the channel's valence edge less the insulator's, and that for electrons is the insulator's conduction edge less the channel's. By our own rule, the glass's valence edge passes over one filled level for every 20 anions, which in oxides usually puts it 0.2 to 0.7 eV under the highest, and with nitrogen can put it further. Its conduction edge passes over up to as many empty levels that are spread over fewer than ten atoms.", "notes_on_the_results": {"why_null": "Values of electron_barrier_ev, hole_barrier_ev and standard_deviation_between_stacks_ev that aren't known to be sound are left out."}, "run_times": ["r²SCAN and HSE06 on the channel's crystal in our DFT code (8 atoms): 40 s on 16 vCPUs (AMD EPYC).", "melt and quench of the insulator on the channel with PET-MAD, 10 runs (230 atoms): 980 to 1,509 s each on 16 vCPUs (AMD EPYC, Intel Xeon).", "r²SCAN relaxation of the stack in our DFT code, 10 runs (230 atoms): 177 to 952 s each on 16 vCPUs (AMD EPYC, Intel Xeon).", "melt, quench and vibrations of the glass with PET-MAD, on its energy's gradient, 6 runs (108 atoms): 1,648 to 3,803 s each on 4 vCPUs (AMD EPYC, Intel Xeon).", "r²SCAN relaxation of the glass in our DFT code, 6 runs (108 atoms): 116 to 347 s each on 16 vCPUs (AMD EPYC, Intel Xeon).", "levels of the glass in our DFT code, once with HSE06 and twice with dielectric-dependent PBE0, 6 runs (108 atoms): 269 to 684 s each on 16 vCPUs (AMD EPYC, Intel Xeon)."]}